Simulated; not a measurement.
{"formula": "MgPd3Ga", "space_group": "Cmcm", "property": "plasma frequency and Fermi velocity", "method": {"name": "r²SCAN", "program": "The DFT code and BoltzTraP2 26.3.1", "known_error": "In our tests on 28 metals, its plasma frequencies missed the measured ones by 13% in the median and were mostly too high, most of all in the magnets Fe and FeSn, at 1.7 and 2.6 times the measured."}, "notes": ["BoltzTraP2 interpolated the bands from 11827 irreducible k-points. The sums over the Fermi surface are at 300 K, without spin–orbit coupling. The plasma frequency is Drude's, unscreened. All electrons are taken to have one mean free path λ, which isn't calculated. Correlations that make electrons heavier are left out."], "values": {"plasma_frequency_eV": 5.92, "rms_fermi_velocity_1e5_m_per_s": 7.28, "resistivity_times_mean_free_path_1e-16_ohm_m2": 10.9, "lowest_plasma_frequency_eV": 5.59, "highest_plasma_frequency_eV": 6.41, "resistivity_times_mean_free_path_along_best_axis_1e-16_ohm_m2": 9.18, "resistivity_times_mean_free_path_along_worst_axis_1e-16_ohm_m2": 13.6}, "structure": {"cell": {"a": 4.318, "b": 15.887, "c": 4.323}, "sites": [["Mg", "4c", 0, 0.1499, 0.25], ["Pd", "4c", 0, 0.5576, 0.25], ["Pd", "4c", 0, 0.7503, 0.25], ["Pd", "4c", 0, 0.9416, 0.25], ["Ga", "4c", 0, 0.3537, 0.25]], "relaxed_in": "r²SCAN", "starting_structure": "a calculated one from the Alexandria database"}, "ground_state": {"method": "r²SCAN", "program": "dft", "energy_above_hull_meV_per_atom": 54, "magnetic_order": "none"}, "notes_on_the_results": {"notes": ["The plasma frequency is 6.41 eV along c, 5.73 along a and 5.59 along b, with a root mean square of 5.92. On their own k-mesh, these sums have 0.38 states per eV and atom at the Fermi level.", "The resistivity times λ is 9.18 × 10⁻¹⁶ Ω m² along c, 10.7 along a and 13.6 along b, with a harmonic mean of 10.9."]}, "run_times": {"this_property": ["r²SCAN single point with band energies, 25 runs (10 atoms, 320 k-points): from 12 s (bands at 112 k-points) to 30 s (bands at 1,075 k-points) on 16 vCPUs, summing to 9.1 min.", "BoltzTraP2, band interpolation and Boltzmann transport, 4 runs (10 atoms, 7 bands): from 12 s (112 irreducible k-points) to 24 s (1,625 irreducible k-points) on 4 vCPUs (Intel Xeon), summing to 64 s.", "BoltzTraP2, band interpolation and Boltzmann transport, 2 runs (10 atoms, 7 bands): 68 s (4,416 irreducible k-points) and 8.5 min (11,827 irreducible k-points) on 32 vCPUs (Intel Xeon).", "Together these used 7.7 vCPU-hours."]}}